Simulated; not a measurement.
{"formula": "KSrGeCl5", "space_group": "C2/c", "property": "spin–orbit splittings at the band edges", "method": {"name": "r²SCAN with spin–orbit coupling", "program": "dft", "known_error": "In our tests on 11 semiconductors with no atom heavier than tellurium, r²SCAN's split-off energies were typically 5% under the measured ones (in Carrier and Wei, arXiv:cond-mat/0403409), while its gaps are usually too narrow, and its spin splittings have had only one test against measurement (Sakano et al., arXiv:1205.3005)."}, "notes": ["The bands, and so the gap, were made self-consistent with spin–orbit coupling, with no atom moved.", "The crystal has an inversion, which with time reversal keeps every level twofold, so no band's spins are split.", "Coordinates of k are in the reciprocal axes of the conventional cell.", "The remaining notes are on the crystal's structure and ground state.", "The gap of a halide in r²SCAN+rVV10 is typically 25 to 35% too narrow, by our tests."], "structure": {"cell": {"a": 10.132, "b": 10.988, "c": 9.674, "beta": 113.2}, "sites": [["K", "4e", 0, 0.0839, 0.25], ["Sr", "4c", 0.25, 0.25, 0], ["Ge", "4e", 0, 0.4888, 0.25], ["Cl", "4e", 0, 0.8071, 0.25], ["Cl", "8f", 0.0144, 0.338, 0.0814], ["Cl", "8f", 0.2158, 0.0076, 0.0965]], "relaxed_in": "r²SCAN+rVV10", "starting_structure": "a calculated one from the Alexandria database"}, "values": {"r²SCAN_gap_without_the_coupling_eV": 4.24, "r²SCAN_gap_with_the_coupling_eV": 4.23, "valence_top_at": "near k = (0.37, 0.21, −0.63)", "conduction_bottom_at": "zone-boundary point k = (0.5, 0.5, −0.5)", "valence_spin_splitting_meV": 0, "valence_spin_splitting_coefficient_α_eV_Å": 0, "conduction_spin_splitting_meV": 0, "conduction_spin_splitting_coefficient_α_eV_Å": 0}, "ground_state": {"method": "r²SCAN+rVV10", "program": "dft", "energy_above_hull_meV_per_atom": 102, "magnetic_order": "none"}, "notes_on_the_results": {"notes": ["Without the coupling, neither edge is a threefold level that lies clear of the other bands, so no split-off energy is given."]}, "run_times": {"this_property": ["r²SCAN single point (16 atoms, 3×3×3 k-mesh): 26 s on 4 vCPUs (Intel Xeon).", "r²SCAN single point (16 atoms, 96 k-points): 12 s on 16 vCPUs (Intel Xeon).", "r²SCAN single point with band energies, 3 runs (16 atoms, 3×3×3 k-mesh): from 16 s (bands at 30 k-points) to 21 s (bands at 45 k-points) on 16 vCPUs (Intel Xeon), summing to 56 s.", "r²SCAN single point with band energies (16 atoms, 3×3×3 k-mesh, bands at 15 k-points): 37 s on 4 vCPUs (Intel Xeon).", "r²SCAN+SOC single point with band energies (16 atoms, 3×3×3 k-mesh, with a search for the band edges over many further k-points): 41 s on 16 vCPUs (Intel Xeon).", "Together these used 33 vCPU-minutes."]}}